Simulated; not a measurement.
{"formula": "Rb2BaNb2O7", "space_group": "C2/m", "property": "spin–orbit splittings at the band edges", "method": {"name": "r²SCAN with spin–orbit coupling", "program": "dft", "known_error": "In our tests on 11 semiconductors with no atom heavier than tellurium, r²SCAN's split-off energies were typically 5% under the measured ones (in Carrier and Wei, arXiv:cond-mat/0403409), while its gaps are usually too narrow, and its spin splittings have had only one test against measurement (Sakano et al., arXiv:1205.3005)."}, "notes": ["The bands, and so the gap, were made self-consistent with spin–orbit coupling, with no atom moved.", "The crystal has an inversion, which with time reversal keeps every level twofold, so no band's spins are split.", "Coordinates of k are in the reciprocal axes of the conventional cell.", "The remaining notes are on the crystal's structure and ground state.", "The gap in r²SCAN is typically 20 to 30% too narrow, by our tests."], "structure": {"cell": {"a": 5.737, "b": 5.732, "c": 11.656, "beta": 104.03}, "sites": [["Rb", "4i", 0.1939, 0, 0.3838], ["Ba", "2a", 0, 0, 0], ["Nb", "4i", 0.3934, 0, 0.8094], ["O", "2b", 0, 0.5, 0], ["O", "4i", 0.3278, 0, 0.6472], ["O", "8j", 0.1669, 0.2496, 0.823]], "relaxed_in": "r²SCAN", "starting_structure": "a calculated one from the Open Quantum Materials Database"}, "values": {"r²SCAN_gap_without_the_coupling_eV": 2.18, "r²SCAN_gap_with_the_coupling_eV": 2.18, "valence_top_at": "zone-boundary point k = (1, 0, −0.5)", "conduction_bottom_at": "Γ", "valence_spin_splitting_meV": 0, "valence_spin_splitting_coefficient_α_eV_Å": 0, "conduction_spin_splitting_meV": 0, "conduction_spin_splitting_coefficient_α_eV_Å": 0}, "ground_state": {"method": "r²SCAN", "program": "dft", "energy_above_hull_meV_per_atom": 0, "magnetic_order": "none"}, "notes_on_the_results": {"notes": ["Without the coupling, neither edge is a threefold level that lies clear of the other bands, so no split-off energy is given."]}, "run_times": {"this_property": ["r²SCAN+SOC single point with band energies (12 atoms, 48 k-points, with a search for the band edges over many further k-points): 22 s on 16 vCPUs (Intel Xeon)."]}}